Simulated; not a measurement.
{"formula": "BaCd2P2", "space_group": "P-3m1", "property": "vacancy", "of": {"defect": "P vacancy", "charge": 0}, "method": {"name": "r²SCAN+rVV10 supercell, relaxed in a fixed cell", "program": "dft", "known_error": "In 25 pure metals the vacancy's energy was 0.3 eV from the measured one on average and up to 1.1 eV off, and five vacancies other than O's in compounds with a gap were 0.2 to 1.1 eV too low; no alloy or metallic compound was checked, and of magnetic compounds only two oxides, whose O vacancies were 0.3 and 0.9 eV too high."}, "notes": ["It is in a supercell of 60 atoms that repeats every 11.6 Å.", "In the compound the chemical potential of P is at most its element's, and wherever it is lower, the vacancy costs less by as much.", "Only the neutral defect was calculated, though in a crystal with a gap a charged one may cost less.", "The remaining notes are on the crystal's structure and ground state.", "The gap in r²SCAN+rVV10 is typically 20 to 30% too narrow, by our tests."], "values": {"formation_energy_with_its_atom_put_in_its_element_eV": 2.91, "the_same_with_no_atom_moved_eV": 3.09, "element_as": "black P (space group Cmce; measured enthalpies usually start from red P or else from white P, which lies higher)", "change_of_net_moment_muB": 1.0}, "structure": {"cell": {"a": 4.401, "c": 7.554}, "sites": [["Ba", "1a", 0, 0, 0], ["Cd", "2d", "1/3", "2/3", 0.3696], ["P", "2d", "1/3", "2/3", 0.7335]], "relaxed_in": "r²SCAN+rVV10", "starting_structure": "a calculated one from the Materials Project"}, "ground_state": {"method": "r²SCAN+rVV10", "program": "dft", "energy_above_hull_meV_per_atom": 0, "magnetic_order": "none"}, "notes_on_the_results": {"notes": ["Relaxing moves the nearest atoms: 4 Cd by 0.07 to 0.37 Å inwards.", "The crystal's gap in r²SCAN+rVV10 is 1.14 eV, and the vacancy leaves 1.0 electrons in levels about 0.1 eV under the conduction band. In so small a cell, the vacancy's energy can lie 0.5 eV from a lone one's.", "A learned potential (PET-OMat) gave DFT its first guess, and found no other low minimum by pushing the atoms around this vacancy. From the undistorted crystal, DFT reached the same energy."]}, "run_times": {"this_property": ["The learned potential PET-OMat, relaxations of a supercell with a vacancy (59 atoms, 1 defect position): 26 s on 16 vCPUs (AMD EPYC).", "r²SCAN+rVV10 relaxation in a fixed cell, 5 runs (4 k-points): from 21 s (59 atoms, 5 steps) to 34 s (59 atoms, spin-polarised, 4 steps) on 16 vCPUs (Intel Xeon), summing to 2.3 min.", "r²SCAN+rVV10 single point, 6 runs (59 atoms, spin-polarised): from 12 s (4 k-points) to 1.8 min (3×3×3 k-mesh) on 16 vCPUs, summing to 3.4 min.", "r²SCAN+rVV10 single point, 2 runs (5 atoms): 5 s (48 k-points) and 11 s (324 k-points) on 4 vCPUs (Intel Xeon).", "Together these used 1.7 vCPU-hours.", "Its runs, timed or not, include those on the perfect crystal, but not any shared ones behind its element's energy."]}}